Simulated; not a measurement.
{"formula": "KPaVO4", "space_group": "Imma", "property": "effective masses", "method": {"name": "r²SCAN+U without spin–orbit coupling or phonons, as the bare bands' conductivity masses, averaged over each edge's carriers at 300 K", "program": "The DFT code and BoltzTraP2 26.3.1"}, "notes": ["A carrier's mass is the harmonic mean over directions.", "The distance to the next band is the least at one k-point, among the states within 0.1 eV of the edge.", "The moments are held in their order, which a real crystal may have lost at 300 K. Another order, even of nearly the same energy, can halve or double a heavy mass.", "These masses can depend strongly on the U, and with the same U two codes differed by a quarter in one of our tests. Real carriers in such a crystal may hop as small polarons, which are left out.", "In reality an actinide's 5f bands are much changed by spin–orbit coupling and by correlation, which are left out, so the figures for any edge that is made of them are only a rough guide.", "Coordinates of k are in the reciprocal axes of the conventional cell.", "The remaining notes are on the crystal's structure and ground state.", "Few compounds of Pa have been made, so a missing competing phase is likelier than usual.", "In our tests on oxides, the gap in r²SCAN with a U missed measured ones by 0.5 eV on average, and was about as often too wide as too narrow.", "With spin–orbit coupling a gap in r²SCAN+U is usually too narrow, so it needn't be nearer the real one than the gap without.", "r²SCAN+U can choose the wrong magnetic order, or give one to a crystal that really has none."], "caution": "Some of these results are doubtful; see the notes after them.", "structure": {"cell": {"a": 6.942, "b": 7.257, "c": 8.787}, "sites": [["K", "4e", 0, 0.25, 0.6273], ["Pa", "4a", 0, 0, 0], ["V", "4c", 0.25, 0.25, 0.25], ["O", "8h", 0, 0.0587, 0.234], ["O", "8i", 0.1911, 0.25, 0.005]], "relaxed_in": "r²SCAN+U (U = 1 eV on V)", "starting_structure": "a calculated one from the Alexandria database"}, "values": {"electron_mass_mₑ": 12, "electron_masses_by_direction_mₑ": {"along b": 5.0, "along c": 41, "along a": 48}, "electron_density_of_states_mass_mₑ": 16, "effective_density_of_conduction_states_at_300_K_per_cm3": 1.5e+21, "conduction_bottom_at": "zone-boundary point k = (0.5, 0, 0.5)", "distance_to_the_next_conduction_band_of_its_spin_eV": 0.09, "hole_mass_mₑ": 32, "hole_masses_by_direction_mₑ": {"along c": 27, "along a": 36, "along b": 36}, "hole_density_of_states_mass_mₑ": 21, "effective_density_of_valence_states_at_300_K_per_cm3": 2.3e+21, "valence_top_at": "zone-boundary point k = (0.5, 0, 0.5)", "distance_to_the_next_valence_band_of_its_spin_eV": 0.03}, "ground_state": {"method": "r²SCAN+U", "program": "dft", "energy_above_hull_meV_per_atom": 157, "magnetic_order": "antiferromagnetic"}, "notes_on_the_results": {"notes": ["The conduction band comes within 0.02 eV of its bottom at the zone-boundary point k = (0, 0, 1) too.", "The valence band comes within 0.02 eV of its top at the zone-boundary point k = (0, 0, 1) too.", "The gap of these bands, 1.38 eV, is well under HSE06's, 2.67, but HSE06 can overstate the gaps of such compounds, so either may be the nearer."], "on_the_method": {"known_error": "We have no test on magnets or on bands as narrow as its electrons' and holes', whose masses depend strongly on the functional and the U, and whose real carriers often hop as small polarons."}}, "run_times": {"this_property": ["r²SCAN+U single point with band energies, 6 runs (14 atoms, 192 k-points, spin-polarised): from 47 s (bands at 68 k-points) to 2.5 min (bands at 320 k-points) on 16 vCPUs (Intel Xeon), summing to 8.4 min.", "BoltzTraP2, band interpolation and Boltzmann transport (14 atoms, 14 bands, 356 irreducible k-points): 13 s on 4 vCPUs (AMD EPYC).", "Together these used 2.2 vCPU-hours."]}}